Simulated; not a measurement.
{"formula": "KEuCu2Te4", "space_group": "P4mm", "property": "band gap", "method": {"name": "HSE06, without phonons or spin–orbit coupling", "program": "dft", "known_error": "In our tests HSE06 left no gap in two magnets that are measured to have one of about 1 eV or more."}, "notes": ["The calculation keeps the crystal's symmetry, so it could miss a gap that needs orbitals or charges to order, or atoms to pair.", "The remaining notes are on the crystal's structure and ground state.", "r²SCAN puts Eu's filled 4f levels too high, which narrows the gap of a compound of divalent Eu or closes it, and its volume can be 5% too small."], "caution": "The crystal's structure or ground state is in some doubt; see the notes after the results.", "values": {"band_gap_eV": 0.0}, "structure": {"cell": {"a": 4.396, "c": 11.1}, "sites": [["K", "1a", 0, 0, 0], ["Eu", "1b", 0.5, 0.5, 0.4905], ["Cu", "2c", 0.5, 0, 0.7301], ["Te", "1a", 0, 0, 0.5857], ["Te", "1b", 0.5, 0.5, 0.859], ["Te", "2c", 0.5, 0, 0.261]], "relaxed_in": "r²SCAN+rVV10", "starting_structure": "a calculated one from the Materials Project"}, "ground_state": {"method": "r²SCAN+rVV10", "program": "dft", "energy_above_hull_meV_per_atom": 23, "band_gap_eV": 0.0, "band_gap_with_spin_orbit_eV": 0.0, "magnetic_order": "ferromagnetic", "kind_of_order_is_decided_in_this_method": false}, "notes_on_the_results": {"notes": ["Neither spin has a gap at the Fermi level in HSE06.", "The remaining notes are on the crystal's structure and ground state.", "The magnetic order is undecided, since the lowest states are too close to rank with confidence.", "r²SCAN+rVV10 can choose the wrong magnetic order in a metal."]}, "run_times": {"this_property": ["HSE06 single point with band energies, 2 runs (8 atoms, 72 k-points, bands at 6 k-points, spin-polarised): 4.7 to 8.0 min each on 16 vCPUs (AMD EPYC).", "PBEsol+U single point, 2 runs (8 atoms, 16 k-points, spin-polarised): 9 s each on 4 vCPUs (AMD EPYC).", "PBEsol+U search for the lowest filling of the orbitals (8 atoms, 16 k-points, spin-polarised, light settings): 8 s on 4 vCPUs (AMD EPYC).", "Together these used 3.4 vCPU-hours."]}}